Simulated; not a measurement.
{"formula": "La5PdTe4", "space_group": "I4/mmm", "property": "orbital make-up of the electronic states", "method": {"name": "r²SCAN+rVV10, with Löwdin's projections of the states", "program": "our DFT code", "known_error": "In our tests on 61 crystals, our DFT code and VASP agreed within 0.05 eV on a centre and 1 point on a share nine times in ten, but another choice of orbitals often changes a share by 10 to 60% of itself, and typically moves a centre by 0.1 eV, or by 0.3 for an early metal's d and 0.7 for a metal's p."}, "notes": ["Our DFT code projects the states on free atoms' orbitals, made orthogonal by Löwdin's method, and our own script averages over energy, so counts and shares are approximate.", "A shell's centre is the mean energy of the middle 80% of its filled states, over all its element's atoms, and its marks are the means around their 10% and 90% points. Its count includes its share of the bonds, so a formally empty shell has one too.", "Energies are from the Fermi level, and states are counted down to −12 eV, or −17 for La 5d, Te 5s and Te 5p. A shell may have gaps between its marks, so its centre is a mean and needn't be a level. Weight in a distant band can pull a mark far out, and the centre too.", "Densities of states are of both spins, and are converged to about 5%, except beside narrow peaks and in dips. Those at the Fermi level are averaged over about 0.1 eV, so beside a steep edge they take in its tail.", "The rest of the states lies in shells that aren't named, such as most elements' outer s, or in no orbital, as between the atoms. Most metals' empty p shells aren't projected on, so their neighbours' counts and shares take in part of that weight.", "The d shell of La is wide enough to take in part of the neighbours' states, so its weight in the filled states and at the Fermi level can be too high.", "The f shell of La is empty in the free atom, so its count is mixed in from other states, and its weight in the filled states and at the Fermi level depends much on the projection.", "These states are calculated without spin–orbit coupling, which would split Te 5p."], "values": {"filled_shells": {"La 5d": {"electrons_per_atom": 2.1, "centre_eV": -2.72, "lower_mark_eV": null, "upper_mark_eV": -0.2}, "La 4f": {"electrons_per_atom": 0.2, "centre_eV": -2.23, "lower_mark_eV": -4.1, "upper_mark_eV": -0.1}, "Pd 4d": {"electrons_per_atom": 9.2, "centre_eV": -3.34, "lower_mark_eV": -3.8, "upper_mark_eV": -2.9}, "Te 5s": {"electrons_per_atom": 1.6, "centre_eV": -12.14, "lower_mark_eV": -12.4, "upper_mark_eV": -11.9}, "Te 5p": {"electrons_per_atom": 4.4, "centre_eV": -3.88, "lower_mark_eV": -4.8, "upper_mark_eV": -3.0}}, "states_at_the_fermi_level_per_eV_per_atom": 0.72, "mean_states_per_eV_per_atom_in_ranges_from_the_fermi_level": {"−1.5 to 0 eV": 0.33, "−0.3 to 0 eV": 0.69, "0 to 0.3 eV": 0.86, "0 to 1.5 eV": 1.9}, "shares_at_the_fermi_level_percent": {"La 5d": 73, "La 4f": 10, "Te 5p": 3, "Pd 4d": 2, "the rest": 11}, "states_at_the_fermi_level_per_eV_per_atom_of_its_element": {"La 5d": 1.05, "La 4f": 0.14, "Pd 4d": 0.18, "Te 5s": 0.003, "Te 5p": 0.055}}, "structure": {"cell": {"a": 4.537, "c": 31.737}, "sites": [["La", "2a", 0, 0, 0], ["La", "4e", 0, 0, 0.2039], ["La", "4e", 0, 0, 0.4097], ["Pd", "2b", 0, 0, 0.5], ["Te", "4e", 0, 0, 0.1017], ["Te", "4e", 0, 0, 0.3063]], "relaxed_in": "r²SCAN+rVV10", "starting_structure": "a calculated one from the Alexandria database"}, "ground_state": {"method": "r²SCAN+rVV10", "program": "our DFT code", "energy_above_hull_meV_per_atom": 56, "magnetic_order": "none"}, "notes_on_the_results": {"notes": ["Part of La 5d lies far down, among the s bands, which pull its lower mark down to −7.4 eV, so that isn't given as a value.", "Within 1.5 eV of the Fermi level the density of states, per eV and atom and averaged over about 0.1 eV, is highest (7.41) at the upper end of that range. Within 1.5 eV of the Fermi level it is lowest (0.023) at −1.40 eV."]}, "run_times": {"this_property": ["Our DFT code, r²SCAN+rVV10 single point with density of states (10 atoms, 8×8×8 k-mesh, 15×15×15 k-mesh for the density of states): 67 s on 16 vCPUs (AMD EPYC)."]}}